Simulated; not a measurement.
{"formula": "NdRu2P2", "space_group": "I4/mmm", "property": "orbital make-up of the electronic states", "method": {"name": "r²SCAN, with Löwdin's projections of the states", "program": "our DFT code", "known_error": "In our tests on 61 crystals, our DFT code and VASP agreed within 0.05 eV on a centre and 1 point on a share nine times in ten, but another choice of orbitals often changes a share by 10 to 60% of itself, and typically moves a centre by 0.1 eV, or by 0.3 for an early metal's d and 0.7 for a metal's p."}, "notes": ["Our DFT code projects the states on free atoms' orbitals, made orthogonal by Löwdin's method, and our own script averages over energy, so counts and shares are approximate.", "A shell's centre is the mean energy of the middle 80% of its filled states, over all its element's atoms, and its marks are the means around their 10% and 90% points. Its count includes its share of the bonds, so a formally empty shell has one too.", "Energies are from the Fermi level, and states are counted down to −12 eV, or −17 for Nd 5d and P 3p. A shell may have gaps between its marks, so its centre is a mean and needn't be a level. Weight in a distant band can pull a mark far out, and the centre too.", "Densities of states are of both spins, and are converged to about 5%, except beside narrow peaks and in dips. Those at the Fermi level are averaged over about 0.1 eV, so beside a steep edge they take in its tail.", "The rest of the states lies in shells that aren't named, such as most elements' outer s, or in no orbital, as between the atoms. Most metals' empty p shells aren't projected on, so their neighbours' counts and shares take in part of that weight.", "The d shell of Nd is wide enough to take in part of the neighbours' states, so its weight in the filled states and at the Fermi level can be too high.", "The remaining notes are on the crystal's structure and ground state.", "Nd is calculated as trivalent, with its 4f electrons held in the core, so their moment and levels are left out. Its PAW file is pslibrary's, regenerated with an added f projector that was set by agreement with VASP."], "values": {"filled_shells": {"Nd 5d": {"electrons_per_atom": 2.2, "centre_eV": -3.1, "lower_mark_eV": null, "upper_mark_eV": -0.4}, "Ru 4d": {"electrons_per_atom": 7.4, "centre_eV": -3.27, "lower_mark_eV": -6.1, "upper_mark_eV": -1.1}, "P 3p": {"electrons_per_atom": 3.4, "centre_eV": -5.1, "lower_mark_eV": -6.7, "upper_mark_eV": -2.2}}, "states_at_the_fermi_level_per_eV_per_atom": 0.38, "mean_states_per_eV_per_atom_in_ranges_from_the_fermi_level": {"−1.5 to 0 eV": 0.53, "−0.3 to 0 eV": 0.39, "0 to 0.3 eV": 0.43, "0 to 1.5 eV": 0.61}, "shares_at_the_fermi_level_percent": {"Ru 4d": 40, "Nd 5d": 24, "P 3p": 22, "the rest": 14}, "states_at_the_fermi_level_per_eV_per_atom_of_its_element": {"Nd 5d": 0.45, "Ru 4d": 0.38, "P 3p": 0.21}}, "structure": {"cell": {"a": 4.027, "c": 10.419}, "sites": [["Nd", "2a", 0, 0, 0], ["Ru", "4d", 0, 0.5, 0.25], ["P", "4e", 0, 0, 0.3611]], "relaxed_in": "r²SCAN", "starting_structure": "a calculated one from the Materials Project"}, "ground_state": {"method": "r²SCAN", "program": "our DFT code", "energy_above_hull_meV_per_atom": 0, "magnetic_order_without_4f_moments": "none"}, "notes_on_the_results": {"notes": ["Part of Nd 5d lies far down, among the s bands, which pull its lower mark down to −8.8 eV, so that isn't given as a value.", "Within 1.5 eV of the Fermi level the density of states, per eV and atom and averaged over about 0.1 eV, is highest (1.12) at +1.35 eV. Within 1.5 eV of the Fermi level it is lowest (0.34) at −0.75 eV."]}, "run_times": {"this_property": ["Our DFT code, r²SCAN single point with density of states (5 atoms, 10×10×10 k-mesh, 18×18×18 k-mesh for the density of states): 25 s on 4 vCPUs (AMD EPYC)."]}}